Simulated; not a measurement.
{"fragment": "Al(CH3)Cl", "formula": "AlCH3Cl", "face": "Ru(0001)", "about": "Part of a network of reactions for the thermal atomic layer deposition of Ru on itself. The slab was cut from the crystal at rev-vdW-DF2's lattice (a = 2.711, c = 4.276 Å), and is 6.4 Å thick, with its lowest 50% of atoms held. In rev-vdW-DF2's tests of this slab with Cl, CO and an adatom, a finer k-mesh than the energies' moved an energy of adsorption by up to 0.01 eV (0.5%), a wider cell (where the site was the same) by 0.01 eV (0.6%), and more held layers by 0.07 eV (3.3%), where the percentages are of those energies' mean size.", "method": "Plane-wave PAW DFT. rev-vdW-DF2 made the structures and vibrations, from starts that learned potentials proposed, and r²SCAN+rVV10, optB88-vdW and RPBE are single points on those structures. optB88-vdW is close kin to rev-vdW-DF2, so their agreement shows little, and RPBE has no dispersion, so it binds large fragments too weakly. A star marks what is adsorbed. Each fragment is alone in its cell on a clean face, where a film that grows is crowded and rough. Energies are electronic, with no zero-point energy unless they say so. The slab is Ru64, with its lowest 32 atoms held, in a cell of 1.02 nm² by 25 Å, with a dipole correction. Its k-mesh is 2×2 shifted for structures and 3×3 shifted for energies, which are extrapolated from a Gaussian smearing of 0.2 eV. Each energy had a search for lower electronic states. rev-vdW-DF2's also tested for a magnet, and the other methods have spin only where it found one. Free molecules and solids were relaxed in rev-vdW-DF2 too, in cells and meshes of their own, and each method has one cutoff for them and the slab. Atoms count as bonded within 1.22 times the sum of their covalent radii plus 0.1 Å, and hollows of different stacking aren't told apart. Wavenumbers are with the slab held still, so by the reduced mass the stretch of a bond to one of its atoms is too low, by up to about half where that atom is much the lighter.", "search": "The learned potential PET-MAD relaxed 112 starts, which were made by docking it at random sites. It then tried 64 changes to the lowest. Another learned potential relaxed 144 more starts. DFT relaxed 5 of the proposed structures.", "known_errors": ["Against 9 binding energies of H, O and small molecules on Ru, Rh and Ir, derived from measurements, the mean absolute error was 0.33 eV (29% of the mean size) in rev-vdW-DF2, 0.49 (43%) in r²SCAN+rVV10, 0.33 (29%) in optB88-vdW and 0.29 (25%) in RPBE. In rev-vdW-DF2, all of them were too strong. RPBE's error is mostly that of NH₃ and two alkanes, which it binds too weakly or not at all. In rev-vdW-DF2, 7 differences between them of over 0.2 eV (0.61 on average) were 25% off, and 100% had the right sign. So rev-vdW-DF2 missed our pass mark (0.2 eV and 25%, with differences under 50% off and 85% right in sign). Trends between faces are barely tested. No measured case had a halogen, a precursor or a large ligand, or was on Mo or a compound.", "In all 26 whole reactions that were checked against tabulated enthalpies (of metal halides, carbonyls and RuO₄), all four methods put the way from the gaseous precursor to the film too far uphill, by a mean 1.6 to 1.9 eV a molecule (47% to 57% of the mean size). Their spread doesn't show this error, and how it's shared among the steps is unknown.", "A random 75 early fragments were searched again, about three times as hard and from another seed. In rev-vdW-DF2 that found a state over 0.1 eV lower (3% of a mean formation energy) in 6 of them, by at most 0.8 eV. The larger ones among them had had about 50 to 65 starts on PET-MAD, where later ones have 112."], "first_starts_that_became_something_else_on_PET-MAD": {"Al(CH3)* + Cl*": 25, "AlCl* + CH3*": 10}, "formation_energy_eV": {"reaction": "Al(solid) + CH4(g) + HCl(g) → Al(CH3)Cl* + H2(g)", "rev-vdW-DF2": -2.35, "r²SCAN+rVV10": -2.54, "optB88-vdW": -2.51, "RPBE": -1.52, "range": "1.02 eV, 46% of their mean size (0.19 eV without RPBE)", "signs": "agree"}, "in_rev-vdW-DF2": {"bonded": "Al to 3 Ru; Cl to 1 Ru", "bonds_to_the_slab_Å": {"Al1–Ru(s)": [2.56, 2.58, 2.89], "Cl6–Ru(s)": [2.47]}, "own_bonds_Å": {"Al1–C2": 1.96, "C2–H3": 1.1, "C2–H4": 1.1, "C2–H5": 1.1, "Al1–Cl6": 2.33}, "bader_charge_e": 0.59, "bader_charges_e": {"Al1": 1.94, "C2": -0.71, "H3": 0.01, "H4": 0.01, "H5": 0.01, "Cl6": -0.67}, "work_function_eV": {"clean": 5.3, "with_it": 5.15}, "d_band_centre_of_the_bonded_atoms_when_clean_eV": -1.46, "largest_move_of_a_slab_atom_Å": 0.05, "wavenumbers_cm-1": "36 44 67 89 108 118 183 228 290 614 630 661 1156 1390 1393 2933 3014 3026", "poses_and_their_eV_above_it_on_the_structures_mesh": [["Al to 3 Ru; Cl to 1 Ru", 0.0], ["Al to 3 Ru; C to 1 Ru", 0.22]], "structure_Å": "Al1 0.00 0.00 2.13; C2 0.01 -0.80 3.91; H3 0.89 -0.47 4.48; H4 -0.89 -0.50 4.47; H5 0.02 -1.90 3.84; Cl6 -0.03 2.31 2.49; Ru(s) -1.42 -0.40 0.01; Ru(s) 1.39 -0.40 0.01; Ru(s) -0.02 2.00 0.04"}, "doubts": ["Some of these results are doubtful; see the notes after them."], "notes_on_the_results": {"doubts": ["In DFT 3 of its 5 starts didn't stay whole, and the lowest of those became Al(CH3)* + Cl*, so this minimum may be a high and short-lived one, whose energy is no guide to how strongly the face binds it."]}, "run_times": ["a search for a fragment's poses with the learned potential PET-MAD (70 atoms): 494 s on 16 vCPUs (AMD EPYC).", "relaxations with a learned potential, and not DFT (70 atoms): 21 s on one shared H100.", "rev-vdW-DF2 relaxation of a slab, 6 runs (64 to 70 atoms): 29 to 527 s each on 16 vCPUs (AMD EPYC, Intel Xeon).", "rev-vdW-DF2 single point on a slab, with a search for lower electronic states, 3 runs (64 to 70 atoms): 18 to 319 s each on 16 vCPUs (AMD EPYC).", "r²SCAN+rVV10 single point on a slab, with a search for lower electronic states, 2 runs (64 to 70 atoms): 115 to 220 s each on 16 vCPUs (AMD EPYC, Intel Xeon).", "optB88-vdW single point on a slab, with a search for lower electronic states, 2 runs (64 to 70 atoms): 35 to 68 s each on 16 vCPUs (AMD EPYC).", "RPBE single point on a slab, with a search for lower electronic states, 2 runs (64 to 70 atoms): 31 to 139 s each on 16 vCPUs (AMD EPYC, Intel Xeon).", "rev-vdW-DF2 force constants of an adsorbate by finite differences in the DFT code (70 atoms): 620 s on 16 vCPUs (AMD EPYC)."]}